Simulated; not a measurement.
{"formula": "CsPa2S5", "space_group": "Immm", "property": "relaxed structure and formation energy", "method": {"name": "r²SCAN+rVV10", "program": "dft", "known_error": "On compounds of Pa to Cm in our tests, with or without rVV10, it missed over 50 measured formation enthalpies by 0.07 to 0.08 eV per atom and 147 volumes by 2.2% on average. Its competing phases and elements may have used any of our builds. Put on one zero, their energies agreed within 0.13 meV per atom in nine of ten, but about one magnetic run in fifty ended in another state."}, "notes": ["A learned potential took the relaxation's first steps, and DFT finished it. No distortion of lower symmetry was looked for, except any that an order of spins or orbitals brings, so the crystal may be unstable against one.", "The values with spin–orbit coupling rest on a further run, with no atom moved and the spins started along c. All the others leave it out. With Pa to Cm we haven't tested the coupling's effect on the formation energy against measurement, and it can differ much between functionals and between programs.", "The hull is built from a list of measured and predicted phases of these elements, in the same method. Most of those were relaxed by a learned potential and then loosely by DFT, which in a few left the potential's cell as it was.", "In our tests the cohesive energies of Th to Cm missed by up to 1 eV per atom.", "The states at the Fermi level are averaged over about 0.1 eV.", "A label such as S1 counts that element's sites, in the structure's order.", "The formation energy is relative to bcc Cs, tetragonal Pa and orthorhombic S₈.", "Few compounds of Pa have been made, so a missing competing phase is likelier than usual.", "A partly filled 5f shell has several states in r²SCAN, and a calculation can end in one that is up to 0.1 eV per atom above the lowest, with another gap and another ranking of the magnetic orders.", "The moments on protactinium are the spins alone, without the orbital moment, which opposes the spin and is usually as large or larger. The real moments on protactinium, and their order, may be quite different, or they may vanish.", "Protactinium has no stable isotope, so this crystal is radioactive.", "r²SCAN+rVV10 can give a metal moments that are too large, or that the real one lacks, and can choose the wrong order."], "caution": "Some of these results are doubtful; see the notes after them.", "structure": {"cell": {"a": 4.182, "b": 6.923, "c": 14.336}, "sites": [["Cs", "2a", 0, 0, 0], ["Pa", "4j", 0.5, 0, 0.3149], ["S", "2d", 0.5, 0, 0.5], ["S", "8l", 0, 0.2525, 0.3389]], "relaxed_in": "r²SCAN+rVV10", "before_relaxation": {"source": "a calculated one from the Alexandria database", "space_group": "Immm", "cell": {"a": 4.254, "b": 6.94, "c": 14.397}, "sites": [["Cs", "2a", 0, 0, 0], ["Pa", "4j", 0.5, 0, 0.3147], ["S", "2d", 0.5, 0, 0.5], ["S", "8l", 0, 0.2487, 0.3371]]}}, "values": {"formation_energy_eV_per_atom": -1.87, "energy_above_hull_meV_per_atom": 16, "cohesive_energy_eV_per_atom": 5.61, "band_gap_eV": 0.0, "states_at_fermi_level_per_eV_per_atom": 0.28, "unenhanced_sommerfeld_coefficient_mJ_per_K2_per_mol_of_atoms": 0.66, "density_g_per_cm3": 6.04, "volume_Å3_per_atom": 25.94, "magnetic_order": "ferromagnetic", "kind_of_order_is_decided_in_this_method": false, "net_moment_μB_per_formula_unit": 1.0, "formation_energy_with_spin_orbit_eV_per_atom": -1.881, "band_gap_with_spin_orbit_eV": 0.0, "states_at_fermi_level_with_spin_orbit_per_eV_per_atom": 0.7, "dimensions_of_bonding": 3, "is_polar": false, "nearest_neighbours_Å": {"Pa–S": 2.65, "Cs–S": 3.46}, "neighbours": {"Cs": "10 S (2 at 3.46 and 8 at 3.56 Å)", "Pa": "7 S (1 at 2.65, 4 at 2.75 and 2 at 2.79 Å)", "S1": "2 Pa at 2.65 Å (180° apart) and 2 Cs at 3.46 Å", "S2": "3 Pa (2 at 2.75 and 1 at 2.79 Å) and 2 Cs at 3.56 Å"}, "lowest_mixture_of_other_formulas": [{"formula": "CsPaS3", "space_group": "Pm-3m", "share_of_atoms": 0.625, "formation_energy_eV_per_atom": -1.846, "structure_is_from": "Alexandria"}, {"formula": "PaS2", "space_group": "P-62m", "share_of_atoms": 0.375, "formation_energy_eV_per_atom": -1.935, "structure_is_by_analogy": true}], "energy_above_that_mixture_meV_per_atom": 9}, "notes_on_the_results": {"notes": ["Through its 7 S, Pa shares edges with 6 Pa, and a corner with 1 Pa. That count leaves out Cs.", "The crystal lies 16 meV per atom above another structure of this formula, one built by analogy with a form of CsPa₂Se₅, in space group I4/mcm. That structure has a formation energy of −1.886 eV per atom and 27.2 Å³ per atom, and is listed with 16 atoms in its primitive cell. On its own mesh of k-points, that structure's gap is 0.7 eV in r²SCAN+rVV10 (a full calculation may find another magnetic order, and a gap that differs by about 1 eV).", "The relaxed crystal is itself among the listed phases, one from Alexandria.", "The magnetic order is undecided, since the lowest states are too close to rank with confidence.", "It has no gap, as the valence and conduction bands overlap, by at least 0.53 eV. r²SCAN puts the filled 5f levels of protactinium too high and the empty ones too low, which can close a gap, and then makes its magnetic order unreliable.", "With spin–orbit coupling it has no gap, as the valence and conduction bands, of both spins together, overlap by at least 0.27 eV. Without it there is none, as they overlap by at least 0.53 eV. The two overlaps come from different k-points, so a change in them needn't all be the coupling's. Spin–orbit coupling's change in the states at the Fermi level is so large that it may come from a sharp peak in the density of states, and is then unreliable."]}, "run_times": {"relaxation_and_ground_state": ["The learned potential PET-MAD, first guess at the structure, which DFT may not use (8 atoms): 19 s on 4 vCPUs (AMD EPYC).", "r²SCAN+rVV10 single point, 4 runs (8 atoms): from 12 s (48 k-points, spin-polarised) to 41 s (160 k-points, spin-polarised, light settings) on 4 vCPUs (Intel Xeon), summing to 86 s.", "r²SCAN+rVV10 single point, 16 runs (spin-polarised): from 7 s (8 atoms, 240 k-points, light settings) to 44 s (32 atoms, 144 k-points) on 16 vCPUs, summing to 5.0 min.", "r²SCAN+rVV10 relaxation, 2 runs (spin-polarised): 16 s (8 atoms, 192 k-points, 6 steps) and 29 s (32 atoms, 24 k-points, 4 steps) on 16 vCPUs (Intel Xeon).", "r²SCAN+rVV10 single point (16 atoms, 120 k-points, spin-polarised, light settings): 3.2 min on 16 vCPUs (Intel Xeon).", "r²SCAN+rVV10 single point with band energies, 5 runs (8 atoms, 576 k-points, spin-polarised): from 18 s (bands at 171 k-points) to 61 s (bands at 591 k-points) on 16 vCPUs, summing to 2.5 min.", "r²SCAN+rVV10 single point with density of states (8 atoms, 135 k-points, 1,080-point k-mesh for the density of states, spin-polarised): 11 s on 16 vCPUs (Intel Xeon).", "r²SCAN+rVV10+SOC single point with density of states (8 atoms, 135 k-points, 1,080-point k-mesh for the density of states): 42 s on 16 vCPUs (Intel Xeon).", "r²SCAN+rVV10+SOC single point with band energies (8 atoms, 135 k-points, bands at 15 k-points): 22 s on 16 vCPUs (Intel Xeon).", "Together these used 3.5 vCPU-hours."]}}